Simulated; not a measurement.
{"formula": "ZrSeS", "space_group": "P3m1", "property": "an insulator's quasiparticle gap, as photoemission measures it", "method": {"name": "G₀W₀, starting from the crystal as relaxed in r²SCAN+rVV10", "program": "dft", "settings": {"start": "HSE06"}, "as_run": ["G₀W₀ from HSE06, by the DFT code, on the structure that r²SCAN+rVV10 relaxed in the DFT code, with the screening's full dependence on frequency and without spin–orbit coupling or phonons."], "by_quantity": ["band gap, least direct gap: G₀W₀ from HSE06"], "in_general": "One step of many-body perturbation theory corrects a starting functional's band edges for screened exchange and correlation. Excitons, phonons and spin–orbit coupling, which usually lower absorption edges, are left out. Started from r²SCAN it averaged 0.1 eV above 24 simple solids' measured gaps, and started from HSE06 0.3, scattering by 0.2. From r²SCAN, shallow filled d levels left gaps too narrow, by 1.4 eV in CuCl and 0.5 in ZnO, probably partly because our basis is incomplete. The DFT code calculates the quasiparticle levels. Our own scripts extrapolate them in plane waves and k-points, interpolate the corrections onto the crystal's denser bands, and for heavy atoms may estimate spin–orbit coupling from its effect in r²SCAN.", "caveats": ["Real crystals have S and Se mixed at random. This is an ordered model, with S on one side of each layer and Se on the other."]}, "notes": ["G₀W₀ from HSE06, by the DFT code, on the structure that r²SCAN+rVV10 relaxed in the DFT code, with the screening's full dependence on frequency and without spin–orbit coupling or phonons."], "structure": {"cell": {"a": 3.731, "c": 6.029}, "sites": [["Zr", "1a", 0, 0, 0], ["Se", "1b", "1/3", "2/3", 0.2686], ["S", "1c", "2/3", "1/3", 0.7697]], "relaxed_in": "r²SCAN+rVV10", "starting_structure": "a calculated one from the Materials Project"}, "values": {"band_gap_by_G₀W₀_from_HSE06_in_eV": 1.71, "least_direct_gap_by_G₀W₀_from_HSE06_in_eV": 2.44, "excess_of_the_least_direct_gap_over_the_band_gap_by_G₀W₀_from_HSE06_in_eV": 0.73}, "notes_on_the_results": {"notes": ["Band gap by G₀W₀: 1.71 eV, indirect, from Γ to L. The least direct gap is 2.44 eV, at Γ.", "In HSE06, G₀W₀'s two edge states lie 1.31 eV apart. With bare exact exchange in place of HSE06's exchange and correlation they would lie 7.1 eV apart, so screening takes back 5.3 eV. The quasiparticles' weights Z are 0.78 at the top and 0.78 at the bottom.", "Convergence: 240 k-points, with the screening and the empty bands cut off at 100 eV, give an unconverged 1.58 eV. Extrapolating the mesh, from 144 and 240 points, changes that by +0.02 eV. Extrapolating the basis, by runs with harder PAW files and cutoffs of up to 400 eV on a coarser mesh, from r²SCAN, and by a remainder that is fitted to higher cutoffs in small cells, changes it by +0.11 eV. The numerical error is about ±0.07 eV, mostly from the basis.", "Spin–orbit coupling narrows r²SCAN's gap by 0.11 eV."], "on_the_method": {"caveats": ["The numerical error is about ±0.07 eV, mostly from the basis."], "uncertainty_of_the_calculation": {"band gap": "0.07 eV"}}}, "run_times": {"this_calculation": ["G₀W₀@HSE06 quasiparticle energies with their ground state (3 atoms, 144 k-points, 182 bands, 100 eV screening cutoff): 44 s on 4 vCPUs (AMD EPYC).", "G₀W₀@HSE06 quasiparticle energies with their ground state (3 atoms, 240 k-points, 182 bands, 100 eV screening cutoff): 24 s on 16 vCPUs (AMD EPYC).", "G₀W₀@r²SCAN quasiparticle energies with their ground state, 4 runs (3 atoms, 9 k-points): from 6 s (182 bands, 100 eV screening cutoff) to 41 s (1,337 bands, 400 eV screening cutoff) on 4 vCPUs (Intel Xeon), summing to 70 s.", "r²SCAN+rVV10 single point with band energies (3 atoms, 375 k-points, bands at 48 k-points): 5 s on 4 vCPUs (Intel Xeon 6975P-C).", "r²SCAN single point, 2 runs (3 atoms): 6 s (144 k-points) and 7 s (600 k-points) on 4 vCPUs (AMD EPYC).", "r²SCAN single point with band energies, 3 runs (3 atoms, 375 k-points): from 5 s (bands at 26 k-points) to 8 s (bands at 207 k-points) on 4 vCPUs (AMD EPYC), summing to 18 s.", "r²SCAN+SOC single point with band energies (3 atoms, 243 k-points, with a search for the band edges over many further k-points): 19 s on 4 vCPUs (AMD EPYC).", "Together these used 18 vCPU-minutes."]}}